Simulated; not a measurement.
{"formula": "Cs3Bi2NpS6", "space_group": "C2/m", "property": "band gap", "method": {"name": "HSE06, without phonons or spin–orbit coupling", "program": "dft", "known_error": "We have no test on such magnets, and in our tests on four magnetic dioxides of actinides HSE06 missed the measured gap by 0.3 eV on average."}, "notes": ["Whether the gap is direct is judged in the zone of the magnetic cell, which is twice as large as the crystal's primitive cell and folds its bands.", "Spin–orbit coupling, which is left out, may narrow this gap.", "In our tests on 266 insulators with bismuth, it took 0.45 eV off the gap in the median, and up to 1.7.", "HSE06 with spin–orbit coupling isn't set up here for magnets.", "The remaining notes are on the crystal's structure and ground state.", "A partly filled 5f shell has several states in r²SCAN, and a calculation can end in one that is up to 0.1 eV per atom above the lowest, with another gap and another ranking of the magnetic orders.", "The ground state's moments on neptunium are the spins alone, without the orbital moments that spin–orbit coupling brings. The real moments on neptunium, and their order, may be quite different, or they may vanish.", "r²SCAN puts the filled 5f levels of neptunium too high and the empty ones too low, so the real gap may be much wider than r²SCAN's.", "The ground state's two gaps alone don't show whether spin–orbit coupling has inverted the bands.", "r²SCAN+rVV10 can choose the wrong magnetic order, or give one to a crystal that really has none."], "values": {"band_gap_eV": 2.02, "gap_type": "indirect", "least_direct_gap_eV": 2.06, "band_gap_with_spin_orbit_eV": null}, "structure": {"cell": {"a": 7.223, "b": 12.509, "c": 8.389, "beta": 106.67}, "sites": [["Cs", "2a", 0, 0, 0], ["Cs", "4g", 0, 0.3324, 0], ["Bi", "4h", 0, 0.1665, 0.5], ["Np", "2d", 0, 0.5, 0.5], ["S", "4i", 0.2316, 0, 0.6902], ["S", "8j", 0.2292, 0.3342, 0.6899]], "relaxed_in": "r²SCAN+rVV10", "starting_structure": "a calculated one from the Alexandria database"}, "ground_state": {"method": "r²SCAN+rVV10", "program": "dft", "energy_above_hull_meV_per_atom": 0, "band_gap_eV": 1.07, "band_gap_with_spin_orbit_eV": 0.39, "magnetic_order": "antiferromagnetic"}, "run_times": {"this_property": ["HSE06 single point with band energies, 2 runs (24 atoms, 12 k-points, bands at 3 k-points, spin-polarised): 9.9 to 15 min each on 32 vCPUs (Intel Xeon).", "PBEsol+U single point, 2 runs (24 atoms, 4 k-points, spin-polarised): 39 to 77 s each on 4 vCPUs (Intel Xeon).", "PBEsol+U search for the lowest filling of the orbitals (24 atoms, 4 k-points, spin-polarised, light settings): 30 s on 4 vCPUs (Intel Xeon).", "Together these used 14 vCPU-hours."]}}